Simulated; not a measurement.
{"formula": "Ti4Nb4Ru", "space_group": "Fmmm", "property": "orbital make-up of the electronic states", "method": {"name": "r²SCAN, with Löwdin's projections of the states", "program": "our DFT code", "known_error": "In our tests on 61 crystals, our DFT code and VASP agreed within 0.05 eV on a centre and 1 point on a share nine times in ten, but another choice of orbitals often changes a share by 10 to 60% of itself, and typically moves a centre by 0.1 eV, or by 0.3 for an early metal's d and 0.7 for a metal's p."}, "notes": ["Our DFT code projects the states on free atoms' orbitals, made orthogonal by Löwdin's method, and our own script averages over energy, so counts and shares are approximate.", "A shell's centre is the mean energy of the middle 80% of its filled states, over all its element's atoms, and its marks are the means around their 10% and 90% points. Its count includes its share of the bonds, so a formally empty shell has one too.", "Energies are from the Fermi level, and states are counted down to −12 eV, or −17 for Ti 3d and Nb 4d. A shell may have gaps between its marks, so its centre is a mean and needn't be a level. Weight in a distant band can pull a mark far out, and the centre too.", "Densities of states are of both spins, and are converged to about 5%, except beside narrow peaks and in dips. Those at the Fermi level are averaged over about 0.1 eV, so beside a steep edge they take in its tail.", "The rest of the states lies in shells that aren't named, such as most elements' outer s, or in no orbital, as between the atoms. Most metals' empty p shells aren't projected on, so their neighbours' counts and shares take in part of that weight."], "structure": {"cell": {"a": 4.437, "b": 9.833, "c": 13.946}, "sites": [["Ti", "8h", 0, 0.3482, 0], ["Ti", "8i", 0, 0, 0.3245], ["Nb", "16m", 0, 0.169, 0.1602], ["Ru", "4a", 0, 0, 0]], "relaxed_in": "r²SCAN", "starting_structure": "a calculated one from the Alexandria database"}, "values": {"filled_shells": {"Ti 3d": {"electrons_per_atom": 2.8, "centre_eV": -1.46, "lower_mark_eV": -3.2, "upper_mark_eV": -0.2}, "Nb 4d": {"electrons_per_atom": 4.4, "centre_eV": -1.74, "lower_mark_eV": -3.4, "upper_mark_eV": -0.4}, "Ru 4d": {"electrons_per_atom": 7.3, "centre_eV": -2.77, "lower_mark_eV": -3.7, "upper_mark_eV": -1.4}}, "states_at_the_fermi_level_per_eV_per_atom": 1.22, "mean_states_per_eV_per_atom_in_ranges_from_the_fermi_level": {"−1.5 to 0 eV": 1.26, "−0.3 to 0 eV": 1.16, "0 to 0.3 eV": 1.2, "0 to 1.5 eV": 0.96}, "shares_at_the_fermi_level_percent": {"Ti 3d": 50, "Nb 4d": 33, "Ru 4d": 2, "the rest": 15}, "states_at_the_fermi_level_per_eV_per_atom_of_its_element": {"Ti 3d": 1.37, "Nb 4d": 0.9, "Ru 4d": 0.27}}, "ground_state": {"method": "r²SCAN", "program": "our DFT code", "energy_above_hull_meV_per_atom": 51, "magnetic_order": "none"}, "notes_on_the_results": {"notes": ["Within 1.5 eV of the Fermi level the density of states, per eV and atom and averaged over about 0.1 eV, is highest (1.55) at −0.85 eV. Within 1.5 eV of the Fermi level it is lowest (0.53) at +0.95 eV."]}, "run_times": {"this_property": ["Our DFT code, r²SCAN single point with density of states (9 atoms, 9×9×9 k-mesh, 17×17×17 k-mesh for the density of states): 45 s on 16 vCPUs (AMD EPYC)."]}}